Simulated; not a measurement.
{"formula": "WNi12Ga3", "space_group": "P4/mmm", "property": "magnetic ground state among collinear orders", "method": {"name": "r²SCAN", "program": "dft", "known_error": "On metals of V to Ni other than oxides and halides in our tests, it told rightly whether a magnet has a net moment or is an antiferromagnet in 82 of 96, made strong magnets' net moments 14% too large on average, and gave moments to 13 of 22 that have no magnetic order. Its competing phases and elements may have used any of our builds. Put on one zero, their energies agreed within 0.13 meV per atom in nine of ten, but about one magnetic run in fifty ended in another state."}, "notes": ["The moments are spins alone, and a site's is that within a sphere whose radius is about 0.4 of its atom's shortest bond.", "A label such as Ni2 counts that element's sites, in the structure's order.", "The values with spin–orbit coupling rest on a further run, with no atom moved and the spins started along c. All the others leave it out.", "Moments that are too large can reverse the polarisation's sign, as they do in iron.", "In our tests r²SCAN made most magnetic metals' net moments too large, a few by over half. A weak moment can be several times too large, and even a large one may not be real."], "caution": "Some of these results are doubtful; see the notes after them.", "values": {"magnetic_order": "ferromagnetic", "kind_of_order_is_decided_in_this_method": false, "net_moment_μB_per_formula_unit": 1.18, "magnetisation_T": 0.077, "site_moments_μB": {"Ni2": 0.44, "Ni5": 0.26}, "spin_polarisation_at_fermi_level_percent": -55, "with_spin_orbit": {"sizes_of_spin_moments_μB": {"Ni": {"from": 0.01, "to": 0.44}}, "net_spin_moment_μB_per_formula_unit": 1.19}, "without_it_on_the_same_k_points": {"sizes_of_spin_moments_μB": {"Ni": {"from": 0.01, "to": 0.44}}, "net_spin_moment_μB_per_formula_unit": 1.2}, "list_of_orders": [{"order": "parallel spins", "energy_meV_per_magnetic_atom": 0}, {"order": "spins opposed in none of the Ni2–Ni2 pairs at 3.56 Å and all of the Ni5–Ni5 pairs at 10.64 Å", "energy_meV_per_magnetic_atom": 0.2}, {"order": "spins opposed in half of the Ni2–Ni2 pairs at 3.56 Å and none of the Ni5–Ni5 pairs at 10.64 Å (0.2 μB on only 1/5 of the Ni)", "energy_meV_per_magnetic_atom": 14.3}]}, "structure": {"cell": {"a": 3.561, "c": 14.13}, "sites": [["W", "1a", 0, 0, 0], ["Ni", "1c", 0.5, 0.5, 0], ["Ni", "1d", 0.5, 0.5, 0.5], ["Ni", "2h", 0.5, 0.5, 0.2503], ["Ni", "4i", 0, 0.5, 0.1247], ["Ni", "4i", 0, 0.5, 0.3765], ["Ga", "1b", 0, 0, 0.5], ["Ga", "2g", 0, 0, 0.2555]], "relaxed_in": "r²SCAN", "starting_structure": "a calculated one from the Alexandria database"}, "ground_state": {"method": "r²SCAN", "program": "dft", "energy_above_hull_meV_per_atom": 0}, "notes_on_the_results": {"notes": ["By their coarse meshes of k-points, the list's energies can be several meV off.", "The polarisation is averaged over about 0.1 eV, and is negative since it favours the minority spin.", "The magnetic order is undecided, since the lowest states are too close to rank with confidence. One of them has opposed spins and no net moment, and the values are for another. DFT often gives a metal weak moments that the real one lacks, so this one's may not be real.", "This is the lowest state found from 16 collinear starts. The list's distances and energies, per magnetic atom, are from rougher runs with fewer k-points, on the structure relaxed from parallel spins. With the full k-points, and relaxed only where that promised a gain, the best other state lies 0.3 meV per magnetic atom higher. The list leaves out the state without moments, which lies at +15.7. The atoms that count as magnetic here are 5/12 of the Ni."]}}